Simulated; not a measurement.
{"formula": "LaRu2P", "space_group": "Cmcm", "property": "orbital make-up of the electronic states", "method": {"name": "r²SCAN, with Löwdin's projections of the states", "program": "our DFT code", "known_error": "In our tests on 61 crystals, our DFT code and VASP agreed within 0.05 eV on a centre and 1 point on a share nine times in ten, but another choice of orbitals often changes a share by 10 to 60% of itself, and typically moves a centre by 0.1 eV, or by 0.3 for an early metal's d and 0.7 for a metal's p."}, "notes": ["Our DFT code projects the states on free atoms' orbitals, made orthogonal by Löwdin's method, and our own script averages over energy, so counts and shares are approximate.", "A shell's centre is the mean energy of the middle 80% of its filled states, over all its element's atoms, and its marks are the means around their 10% and 90% points. Its count includes its share of the bonds, so a formally empty shell has one too.", "Energies are from the Fermi level, and states are counted down to −12 eV, or −17 for La 5d and P 3p. A shell may have gaps between its marks, so its centre is a mean and needn't be a level. Weight in a distant band can pull a mark far out, and the centre too.", "Densities of states are of both spins, and are converged to about 5%, except beside narrow peaks and in dips. Those at the Fermi level are averaged over about 0.1 eV, so beside a steep edge they take in its tail.", "The rest of the states lies in shells that aren't named, such as most elements' outer s, or in no orbital, as between the atoms. Most metals' empty p shells aren't projected on, so their neighbours' counts and shares take in part of that weight.", "The d shell of La is wide enough to take in part of the neighbours' states, so its weight in the filled states and at the Fermi level can be too high.", "The f shell of La is empty in the free atom, so its count is mixed in from other states, and its weight in the filled states and at the Fermi level depends much on the projection."], "caution": "The crystal's structure or ground state is in some doubt; see the notes after the results.", "values": {"filled_shells": {"La 5d": {"electrons_per_atom": 2.1, "centre_eV": -2.56, "lower_mark_eV": -7.0, "upper_mark_eV": -0.7}, "La 4f": {"electrons_per_atom": 0.2, "centre_eV": -1.78, "lower_mark_eV": -4.4, "upper_mark_eV": -0.4}, "Ru 4d": {"electrons_per_atom": 7.4, "centre_eV": -2.54, "lower_mark_eV": -5.1, "upper_mark_eV": -0.8}, "P 3p": {"electrons_per_atom": 3.4, "centre_eV": -4.87, "lower_mark_eV": -6.2, "upper_mark_eV": -2.2}}, "states_at_the_fermi_level_per_eV_per_atom": 0.45, "mean_states_per_eV_per_atom_in_ranges_from_the_fermi_level": {"−1.5 to 0 eV": 0.91, "−0.3 to 0 eV": 0.34, "0 to 0.3 eV": 0.73, "0 to 1.5 eV": 0.61}, "shares_at_the_fermi_level_percent": {"Ru 4d": 59, "La 5d": 16, "P 3p": 8, "La 4f": 3, "the rest": 14}, "states_at_the_fermi_level_per_eV_per_atom_of_its_element": {"La 5d": 0.28, "La 4f": 0.062, "Ru 4d": 0.53, "P 3p": 0.14}}, "structure": {"cell": {"a": 4.175, "b": 17.183, "c": 4.069}, "sites": [["La", "4c", 0, 0.0999, 0.25], ["Ru", "4c", 0, 0.4602, 0.25], ["Ru", "4c", 0, 0.7506, 0.25], ["P", "4c", 0, 0.3185, 0.25]], "relaxed_in": "r²SCAN", "starting_structure": "a calculated one from the Alexandria database"}, "ground_state": {"method": "r²SCAN", "program": "our DFT code", "energy_above_hull_meV_per_atom": 85, "magnetic_order": "antiferromagnetic", "kind_of_order_is_decided_in_this_method": false}, "notes_on_the_results": {"notes": ["Within 1.5 eV of the Fermi level the density of states, per eV and atom and averaged over about 0.1 eV, is highest (1.28) at the lower end of that range. Within 1.5 eV of the Fermi level it is lowest (0.29) at +0.70 eV.", "The remaining notes are on the crystal's structure and ground state.", "The magnetic order is undecided, since the lowest states are too close to rank with confidence. DFT often gives a metal weak moments that the real one lacks, so this one's may not be real.", "The ground state leaves out spin–orbit coupling, which is strong on Ru, and can change or remove the moments, and with them the order and any gap."]}, "run_times": {"this_property": ["Our DFT code, r²SCAN single point with density of states (16 atoms, 243 k-points, 1,024-point k-mesh for the density of states, spin-polarised): 72 s on 16 vCPUs (AMD EPYC)."]}}